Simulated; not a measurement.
{"formula": "RhTi2S4", "space_group": "C2/m", "property": "plasma frequency and Fermi velocity", "method": {"name": "r²SCAN", "program": "The DFT code and BoltzTraP2 26.3.1", "known_error": "In our tests on 28 metals, its plasma frequencies missed the measured ones by 13% in the median and were mostly too high, most of all in the magnets Fe and FeSn, at 1.7 and 2.6 times the measured."}, "notes": ["BoltzTraP2 interpolated the bands from 481 irreducible k-points. The sums over the Fermi surface are at 300 K, without spin–orbit coupling. The plasma frequency is Drude's, unscreened. All electrons are taken to have one mean free path λ, which isn't calculated. Correlations that make electrons heavier are left out."], "values": {"plasma_frequency_eV": 2.94, "rms_fermi_velocity_1e5_m_per_s": 3.12, "resistivity_times_mean_free_path_1e-16_ohm_m2": 19.5, "lowest_plasma_frequency_eV": 2.56, "highest_plasma_frequency_eV": 3.29, "resistivity_times_mean_free_path_along_best_axis_1e-16_ohm_m2": 16.7, "resistivity_times_mean_free_path_along_worst_axis_1e-16_ohm_m2": 25.0}, "structure": {"cell": {"a": 12.796, "b": 3.426, "c": 5.895, "beta": 116.49}, "sites": [["Rh", "2a", 0, 0, 0], ["Ti", "4i", 0.2575, 0, 0.2672], ["S", "4i", 0.1203, 0, 0.4526], ["S", "4i", 0.3726, 0, 0.0339]], "relaxed_in": "r²SCAN", "starting_structure": "a calculated one from the Alexandria database"}, "ground_state": {"method": "r²SCAN", "program": "dft", "energy_above_hull_meV_per_atom": 13, "magnetic_order": "none"}, "notes_on_the_results": {"notes": ["The plasma frequency is 3.29 eV at 3° from a, 2.93 along b and 2.56 at 3° from the normal to the ab plane, with a root mean square of 2.94. On their own k-mesh, these sums have 0.56 states per eV and atom at the Fermi level.", "The resistivity times λ is 16.7 × 10⁻¹⁶ Ω m² at 4° from a, 18.6 along b and 25.0 at 4° from the normal to the ab plane, with a harmonic mean of 19.5."]}, "run_times": {"this_property": ["r²SCAN single point with band energies, 3 runs (7 atoms, 384 k-points): from 6 s (bands at 481 k-points) to 9 s (bands at 320 k-points) on 16 vCPUs (AMD EPYC), summing to 22 s.", "BoltzTraP2, band interpolation and Boltzmann transport, 2 runs (7 atoms, 4 bands): 3 s (176 irreducible k-points) and 3 s (481 irreducible k-points) on 4 vCPUs (Intel Xeon).", "Together these used 6.3 vCPU-minutes."]}}